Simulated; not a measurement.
{"material": "amorphous Y₂Zn₂O₅ on GaN", "family": "amorphous insulators on GaN and silicon carbide", "design": {"channel": "GaN", "host": "Zn", "guest": "Y", "share": 0.5, "nitrogen": 0}, "what": "one cell of amorphous Y₂Zn₂O₅", "formula": "Y26Zn26O65", "method": "Quenched from the melt with the learned potential PET-MAD, which also gave the vibrations, and relaxed with its cell in r²SCAN (our DFT code). The gap with vibrations is from one snapshot, so its difference from the gap at rest is noisy. A gap is at Γ. It passes over one filled level for every 20 anions, and up to as many empty ones that are spread over fewer than ten atoms. The optical permittivity is from r²SCAN in VASP.", "check_against_measurements": {"summary": "Barriers for holes were compared with 18 photoemission values from three groups, mostly of simple oxides on GaN. A change of insulator within one group's values was 0.63 eV off, against 1.03 eV for predicting no change, but among the metal oxides alone it was hardly better than predicting no change. Barriers for electrons failed the same check (1.6 eV off, no better than no change), and oxynitrides, the interface's own dipole and the other properties are unchecked.", "properties": {"barrier for holes": {"bar": "missed, with an error in a change of 0.63 eV, where 0.5 was allowed and predicting no change gives 1.03", "least_change_taken_as_resolved": "0.65 eV"}}, "failed": {"barrier for electrons": "an error in a change of 1.63 eV, against a bar of 0.50 and 1.60 for predicting no change"}}, "known_limit": "Against 12 measured cases on GaN and SiC, ten of this method's conduction edges were within about 0.8 eV, as often high as low. MgO's was about 3 eV too low, and that of an oxide of Al and Ti 1.5 eV too high. So a change in the barrier for electrons between insulators was no better than predicting none.", "caveats": ["By our own rule, a cell is partly crystallised if its cations' strongest Bragg peak is over half a perfect crystal's. Glassy ones have 0.15 to 0.4 of it, and some lie between.", "The hybrid's gaps of these glasses can miss those of real films by about 2 eV either way. Silica's is 9.9 eV against a measured 8.9 (Afanas'ev and Stesmans, 2000), and MgO's barriers on GaN are 2.3 eV for holes and 0.1 for electrons, against a measured 1.2 and 2.8 (Supardan and colleagues, 2019)."], "quench_ps": 14.7, "partly_crystallised": false, "density_g_cm3": 5.138, "optical_permittivity_zz": 3.816, "gap_ev": {"r2scan": 2.822, "hse06": 3.917, "dielectric_dependent_pbe0": 4.759, "dielectric_dependent_pbe0_with_vibrations": 4.526}, "cations": {"Y": {"anions_around": 6.077, "median_bond_angstrom": 2.276}, "Zn": {"anions_around": 3.962, "median_bond_angstrom": 1.986}}, "largest_force_left_ev_angstrom": 0.019, "structure_from_learned_potential": {"lattice_angstrom": [[11.79, 0.0, 0.0], [0.0, 11.79, 0.0], [0.0, 0.0, 11.79]], "sites_fractional": [["O", 0.4607, 0.7422, 0.0189], ["O", 0.4647, 0.8374, 0.7727], ["O", 0.5772, 0.1852, 0.1691], ["O", 0.1396, 0.2089, 0.486], ["O", 0.8532, 0.1238, 0.8784], ["O", 0.1673, 0.6638, 0.2469], ["O", 0.7784, 0.9169, 0.361], ["Zn", 0.9004, 0.0223, 0.3341], ["Zn", 0.388, 0.5008, 0.2669], ["Zn", 0.8877, 0.5964, 0.0924], ["O", 0.9041, 0.2326, 0.1008], ["O", 0.1808, 0.8345, 0.0739], ["O", 0.3519, 0.3385, 0.6051], ["O", 0.223, 0.9283, 0.8603], ["Y", 0.2465, 0.5527, 0.6219], ["O", 0.805, 0.5661, 0.7683], ["Zn", 0.1602, 0.512, 0.8971], ["Y", 0.4048, 0.6654, 0.847], ["Zn", 0.1857, 0.3282, 0.3843], ["Zn", 0.5116, 0.187, 0.0189], ["O", 0.4597, 0.0415, 0.6134], ["Zn", 0.9626, 0.3624, 0.0101], ["Zn", 0.034, 0.127, 0.1105], ["Y", 0.4503, 0.3795, 0.462], ["Zn", 0.1298, 0.5088, 0.21], ["Zn", 0.8007, 0.7813, 0.9854], ["Y", 0.2982, 0.6916, 0.1129], ["O", 0.9206, 0.2773, 0.6979], ["O", 0.2938, 0.4299, 0.8456], ["Y", 0.9598, 0.4466, 0.7623], ["Y", 0.4542, 0.3829, 0.7603], ["Y", 0.5838, 0.6697, 0.151], ["Zn", 0.3245, 0.8352, 0.6744], ["O", 0.5023, 0.5056, 0.9238], ["Zn", 0.7043, 0.5332, 0.6339], ["Zn", 0.4043, 0.9461, 0.4851], ["Y", 0.0628, 0.8179, 0.2277], ["O", 0.6956, 0.6914, 0.3116], ["O", 0.5782, 0.504, 0.5058], ["O", 0.4277, 0.5618, 0.69], ["Zn", 0.993, 0.1725, 0.809], ["O", 0.073, 0.4884, 0.6221], ["Y", 0.7907, 0.7676, 0.5059], ["O", 0.8209, 0.5622, 0.5028], ["O", 0.5726, 0.2439, 0.4095], ["Y", 0.29, 0.1562, 0.6077], ["O", 0.3282, 0.0842, 0.4353], ["O", 0.3864, 0.1958, 0.7887], ["O", 0.0138, 0.0053, 0.4554], ["Zn", 0.2695, 0.2474, 0.1664], ["Y", 0.1244, 0.7703, 0.8896], ["Y", 0.6959, 0.5211, 0.3725], ["Y", 0.0801, 0.8547, 0.5319], ["O", 0.0288, 0.6039, 0.8556], ["O", 0.9427, 0.7474, 0.6116], ["O", 0.6533, 0.0757, 0.7484], ["O", 0.4051, 0.7846, 0.5246], ["Zn", 0.6328, 0.9174, 0.2767], ["O", 0.6479, 0.6934, 0.618], ["O", 0.7615, 0.1789, 0.5677], ["Y", 0.2719, 0.9939, 0.0324], ["Y", 0.4833, 0.0348, 0.7967], ["O", 0.925, 0.8202, 0.871], ["O", 0.7638, 0.367, 0.2973], ["O", 0.1462, 0.1696, 0.7403], ["O", 0.1619, 0.6802, 0.5122], ["Y", 0.2941, 0.715, 0.388], ["Y", 0.4541, 0.1324, 0.3025], ["Zn", 0.4983, 0.647, 0.5642], ["O", 0.1176, 0.2374, 0.2336], ["O", 0.7364, 0.6157, 0.0328], ["O", 0.8339, 0.3714, 0.9058], ["O", 0.8894, 0.1846, 0.3751], ["Zn", 0.6149, 0.3279, 0.2222], ["O", 0.2478, 0.6391, 0.9504], ["Y", 0.6911, 0.4838, 0.8991], ["O", 0.019, 0.0032, 0.2155], ["Zn", 0.1326, 0.0012, 0.7503], ["O", 0.4607, 0.0197, 0.9862], ["O", 0.5541, 0.479, 0.237], ["Zn", 0.5575, 0.8816, 0.9987], ["O", 0.3022, 0.0794, 0.199], ["O", 0.5426, 0.9856, 0.3856], ["O", 0.4226, 0.6788, 0.2506], ["Zn", 0.9098, 0.6938, 0.7623], ["O", 0.2437, 0.7067, 0.7409], ["Zn", 0.7371, 0.2429, 0.4167], ["O", 0.1882, 0.8741, 0.3625], ["O", 0.9813, 0.4757, 0.132], ["Y", 0.9456, 0.3219, 0.2635], ["O", 0.9505, 0.7482, 0.3753], ["Y", 0.165, 0.0678, 0.3451], ["O", 0.3426, 0.3143, 0.315], ["O", 0.1487, 0.1277, 0.9978], ["O", 0.3369, 0.5318, 0.4349], ["O", 0.7329, 0.9023, 0.6259], ["O", 0.6842, 0.8525, 0.8859], ["O", 0.977, 0.0175, 0.6946], ["Y", 0.2313, 0.252, 0.8857], ["Y", 0.6375, 0.0438, 0.5535], ["Zn", 0.8211, 0.7824, 0.2602], ["Y", 0.0064, 0.5826, 0.4755], ["O", 0.6415, 0.4003, 0.7274], ["Y", 0.968, 0.1587, 0.5552], ["O", 0.0684, 0.444, 0.3546], ["O", 0.0767, 0.3639, 0.8973], ["Zn", 0.7771, 0.2187, 0.9972], ["O", 0.906, 0.758, 0.1214], ["O", 0.6326, 0.2623, 0.9323], ["Zn", 0.6237, 0.807, 0.7314], ["Zn", 0.3795, 0.4376, 0.0093], ["Y", 0.7415, 0.2404, 0.754], ["O", 0.2847, 0.4915, 0.1363], ["O", 0.3627, 0.2731, 0.0332], ["Y", 0.8213, 0.9612, 0.787], ["O", 0.2221, 0.9519, 0.6158], ["O", 0.6486, 0.8486, 0.1361]]}, "structure_after_r2scan": {"lattice_angstrom": [[11.615, 0.033, 0.191], [0.033, 11.762, -0.072], [0.191, -0.072, 11.953]], "sites_fractional": [["O", 0.4583, 0.7471, 0.0173], ["O", 0.4604, 0.8369, 0.7718], ["O", 0.5813, 0.1864, 0.1691], ["O", 0.1396, 0.2107, 0.4882], ["O", 0.8522, 0.1247, 0.8736], ["O", 0.1684, 0.6642, 0.2517], ["O", 0.7841, 0.91, 0.3545], ["Zn", 0.8986, 0.0245, 0.3337], ["Zn", 0.3878, 0.4978, 0.2658], ["Zn", 0.9167, 0.6025, 0.0444], ["O", 0.9036, 0.2322, 0.1015], ["O", 0.181, 0.8335, 0.0787], ["O", 0.3501, 0.3406, 0.6061], ["O", 0.2168, 0.9289, 0.8671], ["Y", 0.2448, 0.5601, 0.6192], ["O", 0.8085, 0.5637, 0.7635], ["Zn", 0.158, 0.508, 0.9142], ["Y", 0.4004, 0.6679, 0.8481], ["Zn", 0.1834, 0.3279, 0.3822], ["Zn", 0.5152, 0.1859, 0.0208], ["O", 0.4564, 0.0391, 0.6141], ["Zn", 0.9628, 0.3622, 0.0133], ["Zn", 0.0353, 0.127, 0.116], ["Y", 0.4477, 0.3735, 0.4598], ["Zn", 0.1256, 0.5115, 0.2114], ["Zn", 0.7941, 0.7895, 0.9935], ["Y", 0.2981, 0.6892, 0.1136], ["O", 0.9232, 0.2805, 0.6979], ["O", 0.2964, 0.4278, 0.8577], ["Y", 0.9624, 0.4467, 0.7694], ["Y", 0.4517, 0.386, 0.7559], ["Y", 0.5854, 0.6682, 0.1392], ["Zn", 0.3212, 0.8324, 0.6764], ["O", 0.5025, 0.5144, 0.9256], ["Zn", 0.7077, 0.5305, 0.6295], ["Zn", 0.4034, 0.9424, 0.4876], ["Y", 0.0636, 0.8192, 0.2337], ["O", 0.6856, 0.6988, 0.3033], ["O", 0.5742, 0.5009, 0.5005], ["O", 0.4234, 0.5644, 0.6914], ["Zn", 0.9938, 0.1801, 0.809], ["O", 0.0704, 0.4988, 0.6295], ["Y", 0.7886, 0.771, 0.5023], ["O", 0.8154, 0.564, 0.4941], ["O", 0.5695, 0.2237, 0.4273], ["Y", 0.2883, 0.157, 0.6083], ["O", 0.3304, 0.0835, 0.4367], ["O", 0.3898, 0.1988, 0.7851], ["O", 0.0114, 0.0047, 0.4533], ["Zn", 0.2754, 0.2436, 0.169], ["Y", 0.117, 0.7735, 0.901], ["Y", 0.6912, 0.5276, 0.3655], ["Y", 0.078, 0.8611, 0.5389], ["O", 0.0122, 0.5971, 0.8972], ["O", 0.9359, 0.7485, 0.6109], ["O", 0.6515, 0.0796, 0.7457], ["O", 0.4025, 0.7793, 0.5266], ["Zn", 0.6397, 0.8968, 0.2761], ["O", 0.6488, 0.6905, 0.6183], ["O", 0.7632, 0.183, 0.5692], ["Y", 0.2743, 0.9909, 0.0369], ["Y", 0.4807, 0.0341, 0.7946], ["O", 0.9231, 0.8221, 0.8678], ["O", 0.7585, 0.3659, 0.3007], ["O", 0.1492, 0.1665, 0.7474], ["O", 0.1598, 0.6854, 0.5135], ["Y", 0.2956, 0.7152, 0.3867], ["Y", 0.4618, 0.1227, 0.304], ["Zn", 0.4994, 0.6451, 0.5649], ["O", 0.1195, 0.2368, 0.2378], ["O", 0.7434, 0.6183, 0.0236], ["O", 0.8358, 0.3725, 0.9086], ["O", 0.8916, 0.1877, 0.3746], ["Zn", 0.6215, 0.3313, 0.2085], ["O", 0.2432, 0.6407, 0.9533], ["Y", 0.6906, 0.4859, 0.8986], ["O", 0.0242, 0.0039, 0.218], ["Zn", 0.1304, 0.9994, 0.7558], ["O", 0.4625, 0.0231, 0.9824], ["O", 0.5584, 0.4806, 0.2264], ["Zn", 0.5574, 0.8846, 0.9957], ["O", 0.309, 0.0752, 0.2015], ["O", 0.5445, 0.9731, 0.3834], ["O", 0.424, 0.6764, 0.2463], ["Zn", 0.8972, 0.6997, 0.762], ["O", 0.2329, 0.7081, 0.7463], ["Zn", 0.7359, 0.2469, 0.4191], ["O", 0.1909, 0.8751, 0.3648], ["O", 0.9825, 0.4766, 0.1313], ["Y", 0.9451, 0.3251, 0.2618], ["O", 0.9479, 0.7401, 0.3742], ["Y", 0.1677, 0.0675, 0.3467], ["O", 0.3468, 0.3125, 0.3133], ["O", 0.1561, 0.1282, 0.0069], ["O", 0.3345, 0.5291, 0.4327], ["O", 0.7275, 0.906, 0.6208], ["O", 0.683, 0.8544, 0.8789], ["O", 0.9794, 0.0121, 0.6864], ["Y", 0.236, 0.2482, 0.891], ["Y", 0.6331, 0.051, 0.5488], ["Zn", 0.8289, 0.7653, 0.2556], ["Y", 0.0044, 0.5848, 0.4783], ["O", 0.6427, 0.4031, 0.7267], ["Y", 0.9647, 0.1589, 0.5532], ["O", 0.0652, 0.445, 0.356], ["O", 0.0772, 0.3576, 0.8957], ["Zn", 0.7792, 0.2206, 0.9959], ["O", 0.9158, 0.7581, 0.116], ["O", 0.6339, 0.2678, 0.9346], ["Zn", 0.6223, 0.8091, 0.727], ["Zn", 0.3828, 0.4351, 0.0102], ["Y", 0.7402, 0.2427, 0.7542], ["O", 0.2855, 0.491, 0.1372], ["O", 0.3659, 0.2716, 0.0344], ["Y", 0.8188, 0.9632, 0.7808], ["O", 0.2229, 0.9517, 0.619], ["O", 0.6559, 0.8472, 0.1234]]}, "run_times": ["r²SCAN and HSE06 on the channel's crystal in our DFT code (4 atoms): 11 s on 16 vCPUs (Intel Xeon).", "melt, quench and vibrations of the glass with PET-MAD, 6 runs (117 atoms): 1,657 to 2,624 s each on 4 vCPUs (AMD EPYC).", "r²SCAN relaxation of the glass in our DFT code, 6 runs (117 atoms): 136 to 1,255 s each on 16 vCPUs (AMD EPYC, Intel Xeon).", "levels of the glass in our DFT code, once with HSE06 and twice with dielectric-dependent PBE0, 6 runs (117 atoms): 314 to 1,320 s each on 16 vCPUs (AMD EPYC, Intel Xeon).", "melt and quench of the insulator on the channel with PET-MAD, 10 runs (294 atoms): 1,247 to 6,400 s each on 16 vCPUs (AMD EPYC, Intel Xeon).", "r²SCAN relaxation of the stack in our DFT code, 10 runs (384 atoms): 388 to 863 s each on 16 vCPUs (Intel Xeon)."]}